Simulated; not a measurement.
{"property": "migration barrier of a dopant or an impurity", "host": "In2O3", "host_structure": "bixbyite", "guest": "Ta", "defect": "interstitial Ta", "charge": 5, "unpaired_electrons": 0, "choice_of_charge": "A rough first look in r²SCAN tried the charges +5, +4, +3 and +2, and set aside +4, +3 and +2, for which it had no lowest form that held its carriers. This one was taken as the only one left. It needn't be the stable one at a given Fermi level.", "definition": "The highest point of the lowest path that was found on which the guest can travel without end in at least one direction, counted from the defect's lowest form (a form is a relaxed local minimum), at a fixed charge and spin. As for diffusion in equilibrium, the path needn't pass through that form, though a guest that starts there has to get out of it first. The guest may take a host atom's site while that atom stays beside it (within 3.3 Å for the lowest form, unless the path has a lower one, and about 4.7 Å on the way, or 0.3 Å more in the larger cell). It leaves out the energy to form the defect, and any trapping at others.", "method": "Plane-wave PAW DFT in our DFT code, on the host's r²SCAN lattice, with the supercell fixed and all atoms free. Forms were relaxed from many starts and joined by climbing-image elastic bands, in r²SCAN at 420 eV, in 80 sites with one mean-value k-point. The search then went on from its low forms and hops in 320 sites with one mean-value k-point. In all it took 148 relaxations and 80 bands in r²SCAN. r²SCAN's barrier is from single points on the deciding structures, at 520 eV with 2×2×2 k-points. HSE06's adds to each of those the change from r²SCAN to HSE06 in the 80-site cell, where both relaxed the forms and the bands. HSE06 had no search of its own. The barrier has no spin polarisation. Single points at 420 eV, with the searches' k-points, then tested the lowest form and the highest saddle against r²SCAN's triplet and, if that lay under 2.5 eV above, against a start with opposite spins. Warnings about magnetism can come from those. A charged cell has a uniform background, and no correction, which would nearly cancel in a barrier. There is no zero-point, thermal, spin–orbit or added dispersion term.", "known_errors": "Against measured barriers of interstitials, r²SCAN missed 13 in covalent semiconductors, mostly silicon, by 0.11 eV on average (at worst 0.75 too low); 5 of H, Li and He in TiO₂, SnO₂ and In₂O₃ by 0.42 eV on average (at worst 1.15 too low); and 10 loosely measured ones, most in nitrides, by 0.43 eV on average (at worst 1.15 too low). HSE06 did about as well. None was of a halogen or in HfO₂, ZrO₂ or Al₂O₃, and a measured barrier can include trapping or be along a harder direction. The search can miss a lower form or path. A second one, with other random starts and twice the effort, moved 3 of 97 barriers by over 0.1 eV. VASP, on the same structures, came within 0.02 eV of 18 r²SCAN barriers of closed-shell defects in hosts with a gap, on average, and 0.11 at worst.", "doubts": ["Some of these results are doubtful; see the notes after them."], "migration_barrier_eV": {"r2SCAN": 1.67, "HSE06": 1.57}, "r2SCAN_barrier_is_for_travel": "in all three dimensions", "directions": {"about": "These are r²SCAN's as relaxed, and those by extent count from form A. Directions and planes are in the conventional cell, and stand for their equivalents, which together may span more dimensions than one path does. All but the lowest had a lighter search, and so are upper bounds.", "r2SCAN_barriers_by_extent_of_travel_eV": {"in all three dimensions": 1.67}}, "path": {"about": "Structures and energies here are r²SCAN's as relaxed, before the final single points, and energies count from form A. A letter stands for all of a form's copies by symmetry, and a hop may be taken either way. Up to five of the lowest forms are listed, with those on the path. Other atoms than those named may lie well off their sites.", "forms": {"A": {"r2SCAN_energy_eV": 0.0, "is": "Ta between the sites, with a displaced In atom 3.1 Å from it. Nearest to the guest are 5 O at 1.87 to 2.00 Å."}, "B": {"r2SCAN_energy_eV": 0.0, "is": "Ta between the sites. Nearest to the guest are 6 O at 1.92 to 2.10 Å."}, "C": {"r2SCAN_energy_eV": 0.09, "is": "Ta 0.4 Å from a site of In, with a displaced In atom 2.8 Å from it. Nearest to the guest are 3 O at 1.89 Å and 3 O at 2.17 Å."}, "D": {"r2SCAN_energy_eV": 0.47, "is": "Ta 0.7 Å from a site of In, with a displaced In atom 2.9 Å from it. Nearest to the guest are 6 O at 1.96 to 2.07 Å."}, "E": {"r2SCAN_energy_eV": 0.59, "is": "Ta 0.7 Å from a site of In, with a displaced In atom 2.9 Å from it. Nearest to the guest are 6 O at 1.93 to 2.17 Å."}, "F": {"r2SCAN_energy_eV": 0.87, "is": "Ta between the sites, with a displaced In atom 3.4 Å from it. Nearest to the guest are 6 O at 1.93 to 2.09 Å."}, "G": {"r2SCAN_energy_eV": 1.47, "is": "Ta between the sites. Nearest to the guest are 4 O at 1.87 to 1.91 Å and 2 O at 2.28 to 2.29 Å."}}, "hops": [{"hop": 1, "between": ["B", "A"], "largest_moves": "Ta by 0.9 Å, In by 0.9 Å and O by 0.8 Å", "r2SCAN_energies_along_it_eV": [0.0, 0.11, 0.6, 0.36, 0.0]}, {"hop": 2, "between": ["F", "A"], "largest_moves": "Ta by 1.8 Å, In by 1.8 Å and In by 1.6 Å", "r2SCAN_energies_along_it_eV": [0.87, 1.09, 1.55, 1.67, 1.62, 1.33, 0.36, 0.39, 0.15, 0.0], "is_the_highest": true}, {"hop": 3, "between": ["F", "G"], "largest_moves": "In by 1.7 Å and Ta by 0.8 Å", "r2SCAN_energies_along_it_eV": [0.87, 0.99, 1.41, 1.59, 1.47]}], "a_sequence_of_hops_that_repeats": [1, 1, 2, 3, 3, 2], "at_the_highest_saddle": "Nearest to the guest are 5 O at 1.87 to 2.04 Å."}, "r2SCAN_as_relaxed_by_sites_in_the_supercell_eV": {"80": 1.85, "320": 1.67, "80, for the larger cell's form and saddle": 1.75}, "structures": {"about": "The cells are the host's r²SCAN ones. The atoms are those within 4.5 Å of the guest, in Å from it, as r²SCAN relaxed them. The saddle needn't lie beside the lowest form.", "space_group": "Ia-3 (206)", "conventional_cell_ang": [[10.157, 0.0, 0.0], [0.0, 10.157, 0.0], [0.0, 0.0, 10.157]], "supercell_ang": [[-10.157, 10.157, 10.157], [10.157, -10.157, 10.157], [10.157, 10.157, -10.157]], "lowest_form": ["Ta 0.00 0.00 0.00", "O -1.53 -0.75 0.78", "O 1.70 -0.55 0.72", "O 0.37 -1.15 -1.52", "O 0.45 1.57 1.08", "O -0.10 1.41 -1.41", "In 1.94 -2.34 -0.55", "In -2.22 1.57 -1.51", "In 1.50 0.52 2.69", "O -2.51 -0.49 -1.91", "O -2.48 1.99 0.54", "In 1.64 0.38 -2.76", "O 0.33 -3.22 0.50", "In 1.21 3.08 -0.43", "O -0.11 -0.85 3.24", "In -0.98 -2.46 2.14", "O 2.62 1.84 -1.45", "In -1.06 2.75 2.16", "O 3.09 -0.92 -1.81", "In -1.10 -1.75 -3.10", "In -3.22 -2.05 -0.53", "In -3.65 0.63 1.79", "In 4.11 0.51 -0.56", "O 0.36 -0.47 -4.16", "O 0.28 1.95 3.74", "O -2.01 -3.23 -1.90", "O -0.08 4.20 0.93", "O -2.44 -3.48 0.89", "O -2.45 1.48 3.27"], "highest_saddle": ["Ta 0.00 0.00 0.00", "O 0.87 1.50 0.70", "O -1.47 -1.01 0.65", "O 1.10 -0.80 -1.33", "O -0.93 1.17 -1.25", "O 1.22 -1.04 1.27", "In 2.88 -0.06 -0.07", "O -1.50 -1.38 -2.07", "In -0.53 -2.78 -0.91", "In -2.91 -0.08 -0.84", "In 0.26 -0.27 3.03", "In -0.05 3.15 -0.43", "In -0.13 -0.07 -3.18", "O -1.25 1.28 3.08", "O -3.71 0.92 0.76", "O -1.12 -3.80 0.70", "In 2.21 2.65 2.13", "O 1.61 1.13 3.55", "O -1.37 3.66 1.16", "O 3.62 0.92 -1.68", "O -1.19 -1.54 3.60", "O 3.70 1.44 1.15", "In -2.35 -2.69 2.19", "O 1.02 -3.77 -1.69", "O 1.25 1.36 -3.92", "In -2.87 2.49 2.11", "O 1.27 3.64 -2.03", "O 4.10 -1.45 0.77", "In 2.88 -2.60 2.16", "O 1.41 4.16 0.78"]}, "notes_on_the_results": {"doubts": ["In r²SCAN a form with the displaced host atom further from the guest, or the host further rearranged, lies up to 1.2 eV below the lowest compact form. It isn't the zero here, so the barrier may be too low by that much, or the defect may break up before it travels."]}, "warnings_in_any_run_including_those_set_aside": {"cutoff_below_recommended": "The cutoff of 420 eV is below the recommended 500 eV.", "changed_orbitals": "An atom's p, d or f electrons moved to other orbitals or atoms between two SCF runs.", "lost_moment": "An atom or the cell lost its initial magnetic moment.", "neb_electronic_states": "The barrier may be based on energies from two different electronic states.", "neb_end_point": "The last end point is at least 0.087 eV higher than another geometry on the same side of the energy maximum, so the barrier from this end point is underestimated.", "no_starting_moments": "The calculation may have missed a lower-energy magnetic state."}, "run_times": ["a first look at one charge, with several r²SCAN relaxations side by side, in our DFT code (81 atoms): 320 s on 16 vCPUs (AMD EPYC).", "a stretch of the search, which is many r²SCAN relaxations and elastic bands, in our DFT code, 2 runs (81 atoms): 1,588 to 5,307 s each on 16 vCPUs (AMD EPYC).", "r²SCAN single point, in our DFT code, 2 runs (81 atoms): 17 to 19 s each on 16 vCPUs (AMD EPYC).", "a stretch of the search, which is many r²SCAN relaxations and elastic bands, in our DFT code, 3 runs (321 atoms): 1,216 to 6,804 s each on 32 vCPUs (AMD EPYC).", "r²SCAN single point, at the higher cutoff and on the finer mesh, in our DFT code, 4 runs (321 atoms): 536 to 1,137 s each on 16 vCPUs (AMD EPYC, Intel Xeon).", "relaxations in r²SCAN and then in HSE06, in our DFT code, 2 runs (81 atoms): 77 to 107 s each on 16 vCPUs (AMD EPYC).", "elastic bands in r²SCAN and then in HSE06, with their ends' relaxations, in our DFT code, 2 runs (81 atoms): 296 to 543 s each on 16 vCPUs (AMD EPYC).", "HSE06 single point, in our DFT code (81 atoms): 68 s on 16 vCPUs (AMD EPYC).", "r²SCAN single points that test a closed shell against spin-polarised states, in our DFT code (321 atoms): 660 s on 32 vCPUs (AMD EPYC).", "r²SCAN and HSE06 single points that test a closed shell against spin-polarised states, in our DFT code, 2 runs (81 atoms): 308 to 405 s each on 16 vCPUs (AMD EPYC)."]}